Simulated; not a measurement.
{"formula": "LiCdCl3", "space_group": "P2_1/m", "property": "effective masses", "method": {"name": "r²SCAN+rVV10 without spin–orbit coupling or phonons, as the bare bands' conductivity masses, averaged over each edge's carriers at 300 K", "program": "The DFT code and BoltzTraP2 26.3.1", "known_error": "We have no test on bands as narrow as its holes', whose masses depend strongly on the functional, and whose real carriers often hop as small polarons, while in our tests the electrons' masses of 12 semiconductors were 8% off HSE06's."}, "notes": ["A carrier's mass is the harmonic mean over directions.", "The distance to the next band is the least at one k-point, among the states within 0.1 eV of the edge.", "The remaining notes are on the crystal's structure and ground state.", "The gap of a halide in r²SCAN+rVV10 is typically 25 to 35% too narrow, by our tests."], "caution": "The crystal's structure or ground state is in some doubt; see the notes after the results.", "structure": {"cell": {"a": 6.249, "b": 3.852, "c": 9.212, "beta": 98.45}, "sites": [["Li", "2e", 0.1885, 0.25, 0.4444], ["Cd", "2e", 0.3653, 0.25, 0.8308], ["Cl", "2e", -0.0063, 0.25, 0.6617], ["Cl", "2e", 0.5227, 0.25, 0.3409], ["Cl", "2e", 0.7447, 0.25, -0.0007]], "relaxed_in": "r²SCAN+rVV10", "starting_structure": "a calculated one from the Alexandria database"}, "values": {"electron_mass_mₑ": 0.46, "electron_masses_by_direction_mₑ": {"along b": 0.39, "at 20° from [101]": 0.5, "at 2° from [10−1]": 0.52}, "electron_density_of_states_mass_mₑ": 0.45, "effective_density_of_conduction_states_at_300_K_per_cm3": 7.7e+18, "conduction_bottom_at": "Γ", "distance_to_the_next_conduction_band_eV": 0.87, "hole_mass_mₑ": 3.5, "hole_masses_by_direction_mₑ": {"at 21° from a": 2.4, "along b": 4.0, "at 8° from [101]": 5.0}, "hole_density_of_states_mass_mₑ": 7.9, "effective_density_of_valence_states_at_300_K_per_cm3": 5.5e+20, "valence_top_at": "Γ", "distance_to_the_next_valence_band_eV": 0.0}, "ground_state": {"method": "r²SCAN+rVV10", "program": "dft", "energy_above_hull_meV_per_atom": 19, "magnetic_order": "none"}, "notes_on_the_results": {"notes": ["The remaining notes are on the crystal's structure and ground state.", "The crystal's relaxation moved far from the starting structure."]}, "run_times": {"this_property": ["r²SCAN+rVV10 single point with band energies, 5 runs (10 atoms, 48 k-points): from 6 s (bands at 270 k-points) to 10 s (bands at 320 k-points) on 16 vCPUs, summing to 38 s.", "BoltzTraP2, band interpolation and Boltzmann transport (10 atoms, 9 bands, 600 irreducible k-points): 5 s on 4 vCPUs (AMD EPYC).", "Together these used 10 vCPU-minutes."]}}